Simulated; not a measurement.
{"formula": "Y3MnIr8", "space_group": "R3m", "property": "altermagnetism and spin splitting", "method": {"name": "r²SCAN", "program": "dft", "known_error": "Its classing of a given order agreed with a second analysis for all 137 antiferromagnets in our tests, so it is as sure as the calculated order and structure."}, "notes": ["The values leave out spin–orbit coupling.", "The remaining notes are on the crystal's structure and ground state.", "A non-collinear magnetic order, of which none was calculated, may be lower.", "r²SCAN can give a metal moments that are too large, or that the real one lacks, and can choose the wrong order."], "structure": {"cell": {"a": 5.29, "c": 25.89}, "sites": [["Y", "3a", 0, 0, 0], ["Y", "3a", 0, 0, 0.1277], ["Y", "3a", 0, 0, 0.5085], ["Mn", "3a", 0, 0, 0.6324], ["Ir", "3a", 0, 0, 0.3152], ["Ir", "3a", 0, 0, 0.8155], ["Ir", "9b", 0.1671, 0.8329, 0.3981], ["Ir", "9b", 0.1667, 0.8333, 0.8998]], "relaxed_in": "r²SCAN", "starting_structure": "a calculated one from the Alexandria database"}, "values": {"is_altermagnet": false, "largest_spin_moment_within_a_sphere_μB": 4.39}, "ground_state": {"method": "r²SCAN", "program": "dft", "energy_above_hull_meV_per_atom": 58, "magnetic_order": "antiferromagnetic"}, "notes_on_the_results": {"notes": ["In the calculated order, spins are opposed in 2/3 of the Mn–Mn pairs at 5.29 Å. The real crystal's pattern can be another.", "It isn't an altermagnet, since a translation takes one spin's atoms to the other's, which makes the two spins' bands the same at every k-point. None of the orders that were searched is one."]}}